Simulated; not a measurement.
{"formula": "Co7Ir", "space_group": "Fm-3m", "property": "electric field gradients and quadrupole couplings", "method": {"name": "r²SCAN", "program": "dft", "known_error": "In our tests on 74 crystals, none a known magnet or with a U, 83 quadrupole couplings lay typically 10% from the measured ones, but small ones can be far off, and in four salts with nearly degenerate d orbitals Fe's Mössbauer splittings were mostly 1.6 to 3 times too large."}, "notes": ["The gradients are for atoms at rest. Vzz is the tensor's principal value of largest size. A coupling is the size of eQVzz/h, for the isotope's tabulated quadrupole moment Q (Stone, IAEA, INDC(NDS)-0833, 2021). A site's number counts its element's sites in the structure's order.", "Spin–orbit coupling is left out, which can move the gradients at and beside Ir. In our tests it moved some heavy elements' by next to nothing, and Bi's in Bi₂Se₃ by over half.", "The gradients are those of the magnetic state, whose order, uneven filling of the orbitals or slight distortion can give a site a gradient or an asymmetry that the structure's symmetry forbids. Where it makes a site's atoms differ, the largest is given. An NQR line leaves out the hyperfine field of that order, which would split it.", "The remaining notes are on the crystal's structure and ground state.", "r²SCAN puts the magnetic metals Cr, Fe and Co too low in energy beside many of their compounds, so one that has been made can seem unstable, most of all where that element is among its competing phases.", "The magnetic orders were compared without spin–orbit coupling, which is strong on Ir, and can change which is lowest.", "r²SCAN can give a metal moments that are too large, or that the real one lacks, and can choose the wrong order."], "structure": {"cell": {"a": 7.168}, "sites": [["Co", "4a", 0, 0, 0], ["Co", "24d", 0, 0.25, 0.25], ["Ir", "4b", 0.5, 0.5, 0.5]], "relaxed_in": "r²SCAN", "starting_structure": "a calculated one from the Alexandria database"}, "values": {"sites": {"Co1": {"Vzz_1e21_V_per_m2": 0.0}, "Co2": {"Vzz_1e21_V_per_m2": -2.01, "asymmetry": 0.61, "Vzz_axis": "along ⟨110⟩ (towards a neighbouring Ir)", "isotope": "59Co", "quadrupole_coupling_size_MHz": 20.4, "highest_NQR_line_MHz": 4.2}, "Ir": {"Vzz_1e21_V_per_m2": 0.0}}}, "ground_state": {"method": "r²SCAN", "program": "dft", "energy_above_hull_meV_per_atom": 12, "magnetic_order": "ferromagnetic"}, "notes_on_the_results": {"notes": ["By Löwdin's projections, Co2's d orbitals hold 7.71 electrons, and dxy + dx²−y² − (dxz + dyz)/2 − dz² is +0.05, with z along the axis of Vzz. These counts move charge from anions to cations, so they compare only between sites with like neighbours, and to about 0.03 electron. A positive imbalance makes Vzz more positive, but uneven p orbitals, which aren't counted, often outweigh it."]}, "run_times": {"this_property": ["r²SCAN single point with electric field gradients (8 atoms, 16×16×16 k-mesh, spin-polarised): 35 s on 16 vCPUs (AMD EPYC).", "r²SCAN single point with electric field gradients (8 atoms, 2,000 k-points, spin-polarised): 34 s on 4 vCPUs (AMD EPYC).", "r²SCAN single point (8 atoms, 1,024 k-points, spin-polarised): 30 s on 4 vCPUs (AMD EPYC).", "Together these used 14 vCPU-minutes."]}}